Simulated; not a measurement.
{"formula": "GdYbS3", "space_group": "Cmcm", "property": "magnetic ground state among collinear orders", "method": {"name": "r²SCAN", "program": "dft", "known_error": "On compounds of Ce, Yb and the actinides in our tests, it told rightly whether a magnet has a net moment or is an antiferromagnet in 29 of 41, and gave moments to 30 of 43 that have no magnetic order. Its competing phases and elements may have used any of our builds. Put on one zero, their energies agreed within 0.13 meV per atom in nine of ten, but about one magnetic run in fifty ended in another state."}, "notes": ["The moments are spins alone, and a site's is that within a sphere whose radius is about 0.4 of its atom's shortest bond.", "The values with spin–orbit coupling rest on a further run, with no atom moved and the spins started along c. All the others leave it out.", "r²SCAN binds trivalent Yb too weakly, by about 0.6 eV for each Yb atom beyond its usual error, and divalent YbCl₂ by 0.4, in our tests against measurement. It also puts Yb's filled 4f levels too high, which narrows the gap of a compound of divalent Yb or closes it.", "Beside the open 4f shell of trivalent Ce, Eu or Yb, the gap in r²SCAN usually opens at the 4f levels, and was 4 to 8 times too narrow in our tests on five oxides."], "caution": "Some of these results are doubtful; see the notes after them.", "values": {"magnetic_order": "antiferromagnetic", "kind_of_order_is_decided_in_this_method": false, "net_moment_μB_per_formula_unit": 0.0, "site_moments_μB": {"Gd": [6.97, -6.97], "Yb": [0.71, -0.71]}, "with_spin_orbit": {"sizes_of_spin_moments_μB": {"Gd": 6.94, "Yb": 0.64}}, "without_it_on_the_same_k_points": {"sizes_of_spin_moments_μB": {"Gd": 6.97, "Yb": 0.71}}, "list_of_orders": [{"order": "the ground state's order (spins opposed in all of the Gd–Gd pairs at 3.82 Å, half of the Gd–Yb pairs at 3.93 Å, half at 4.35 Å and half at 5.49 Å)", "energy_meV_per_magnetic_atom": -11.1}, {"order": "spins opposed in all of the Gd–Gd pairs at 3.82 Å, none of the Gd–Yb pairs at 3.93 Å, half at 4.35 Å and all at 5.49 Å", "energy_meV_per_magnetic_atom": -9.9}, {"order": "spins opposed in all of the Gd–Gd pairs at 3.82 Å, all of the Gd–Yb pairs at 3.93 Å, half at 4.35 Å and none at 5.49 Å", "energy_meV_per_magnetic_atom": -9.2}, {"order": "Gd opposed to Yb (spins opposed in none of the Gd–Gd pairs at 3.82 Å, all of the Gd–Yb pairs at 3.93 Å, all at 4.35 Å and all at 5.49 Å)", "energy_meV_per_magnetic_atom": -6.2}, {"order": "parallel spins", "energy_meV_per_magnetic_atom": 0}]}, "structure": {"cell": {"a": 3.824, "b": 12.53, "c": 9.428}, "sites": [["Gd", "4c", 0, 0.2514, 0.25], ["Yb", "4a", 0, 0, 0], ["S", "4c", 0, 0.9072, 0.25], ["S", "8f", 0, 0.3554, 0.5695]], "relaxed_in": "r²SCAN", "starting_structure": "a guess, made by putting other elements into another crystal's structure, and relaxing or resizing it with learned potentials"}, "ground_state": {"method": "r²SCAN", "program": "dft", "energy_above_hull_meV_per_atom": 54}, "notes_on_the_results": {"notes": ["By their coarse meshes of k-points, the list's energies can be several meV off.", "Learned potentials relaxed some other structures of this formula and put them higher, and DFT didn't calculate them, so one may still be lower.", "The magnetic order is undecided, since the lowest states are too close to rank with confidence. One of them has a net moment of 6.1 μB per formula unit, and the values are for another. Spins are opposed in all of the Gd–Gd pairs at 3.82 Å and in all of the Yb–Yb pairs at 3.82 Å. The pairs that S bridges at over 140° are Gd–S–Yb at 5.49 Å (157°), half opposed.", "This is the lowest state found from 11 collinear starts. The list's distances and energies, per Gd or Yb atom, are from rougher runs with fewer k-points, on the structure relaxed from parallel spins. With the full k-points, and relaxed only where that promised a gain, this state lies 11.2 meV per Gd or Yb atom below parallel spins. Relaxing this order promised next to no gain, so its structure is the one to which the parallel start relaxed. The list leaves out further states, from −5.8 up."]}}